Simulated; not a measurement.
{"material": "amorphous SiO₂/largely crystalline HfO₂ with an oxide layer of 75% Be and 25% Sr", "family": "dipole layers between amorphous silica and largely crystalline hafnia", "design": {"dopant": "Be", "codopant": "Sr", "share": 25}, "added_cations_1e14_per_cm2": {"Be": 5.44, "Sr": 1.81}, "method": "Learned potentials made this structure. NEP89 quenched the two films, and PET-MAD relaxed them, and then, with every mass set to 25 u, melted the middle of the stack at 5000 K, held it at 3200 K for 4.5 ps, cooled it to 1400 K in 9 ps and then to 100 K, and relaxed it. r²SCAN at 500 eV (PAW, Γ point, dipole correction) then relaxed it for up to 12 steps, towards 0.12 eV/Å. Atoms tagged 0 stayed where the potentials put them, and those tagged 2 moved as one body. The undoped stacks' and crystalline oxides' values were calculated beforehand in the DFT code, with the same PAW files. A threshold shift is the vacuum step of a blank, which is the same stack with a layer of HfO₂, less this stack's.", "check_against_measurements": "This method missed its check: for six elements, differences between mean shifts were 0.32 V off, where 0.25 was allowed and predicting no change gives 0.44. That supports a large change's direction, and not its size. The other quantities are unchecked. No measured shift was compared for Be. Measured with Sr alone, in other stacks: the most negative of five caps of unknown dose (Kirsch et al., Applied Physics Letters, 2008), whose shifts were 0.25 to 0.6 V in size (Sivasubramani et al., VLSI Symposium 2007).", "limits": "There is no silicon channel, gate metal or fixed charge, and the layer was put at the interface by hand. The potentials have no explicit long-range electrostatics. PET-MAD's energies favour large dipoles more than r²SCAN's do, so it probably exaggerates differences between layers. The slab's free faces can set its gap. The melt's height is fixed by an assumed volume for each oxide, which the added thickness mostly repeats.", "note": "This is one small glass. Its step scatters from glass to glass by 0.6 to 1.2 V, depending on the layer, so only the mean of many is a prediction. A state's shares are as the DFT code divides it among the atoms, and another division would give other shares.", "zero_of_the_shifts": "The blank only adds HfO₂ to HfO₂, which should shift nothing, yet its vacuum step lies 0.26 ± 0.05 V from that of the stack with no layer, for an unknown cause. So the zero of these shifts is unsure by about that much, and those from the blank were mostly more negative than the measured ones.", "threshold_shift_of_all_cells_V": {"mean": -0.321, "standard_error": 0.072, "cells": 128, "mean_from_the_stack_with_no_layer": -0.056}, "r2SCAN": {"vacuum_step_hafnia_less_silica_eV": -2.022, "slab_gap_eV": 3.603, "highest_filled_state_shares": {"Si": 0.02, "O": 0.93, "Hf": 0.0, "Be": 0.04, "Sr": 0.0}, "lowest_empty_state_shares": {"Si": 0.0, "O": 0.41, "Hf": 0.59, "Be": 0.0, "Sr": 0.0}, "threshold_shift_V": -0.12, "largest_force_left_eV_per_angstrom": 0.625, "dopants": {"Be": {"effective_coordination_number": 3.04, "oxygen_bond_angstrom": 1.558, "share_of_its_oxygens_on_Si": 0.75, "share_of_its_oxygens_on_Hf": 0.31}, "Sr": {"effective_coordination_number": 6.05, "oxygen_bond_angstrom": 2.605, "share_of_its_oxygens_on_Si": 0.62, "share_of_its_oxygens_on_Hf": 0.62}}, "Si_O_Si_bridges": 38, "oxygens_on_one_Si": 20, "O_O_bonds": 0}, "structure_from_the_learned_potentials": {"cell_angstrom": [10.5, 10.5, 28.0], "elements": "Si Si O O O Si O Si Si O O Si O O Si O O O O O O Si O O Si Si Si Si O O O Si O O O O Si O Si O O O O O Si O O O Si O O Si O Si O O Si O O O Si O Si O O O O O Si O Si O Hf O Hf O O O O O O O O O Hf Hf Hf Hf O O O O O O O Hf Hf Hf O O O O O Hf Hf O O O O Hf O Hf O O O Hf O Hf Hf O Hf O O Hf O O O O Hf Hf Hf O Hf O O O O O Hf O Hf O O O Be Be O Be O Be Be O O Sr O O Sr Be O O", "tags": "1101001110111000010010110100001001100010000000110111110001011111001110111111111111212121212221121122212222212222121221221212122121211121211112221111111111111111", "positions_angstrom": [[9.819, 3.164, 12.219], [5.62, 7.447, 9.512], [6.332, 1.3, 5.18], [1.693, 7.629, 14.304], [5.314, 8.679, 8.387], [4.929, 1.329, 6.033], [6.778, 4.847, 10.995], [7.374, 3.536, 10.353], [9.672, 0.289, 12.509], [9.841, 3.925, 6.907], [7.507, 4.303, 15.123], [6.655, 8.042, 15.957], [2.022, 5.102, 9.748], [1.359, 10.039, 5.426], [8.41, 9.022, 7.374], [3.289, 8.158, 5.606], [5.456, 6.79, 6.403], [8.464, 2.897, 11.402], [3.045, 9.826, 7.619], [9.927, 9.384, 6.945], [4.372, 6.46, 9.955], [8.284, 3.799, 7.368], [2.613, 2.647, 10.789], [9.524, 0.226, 10.857], [10.483, 0.13, 6.071], [9.009, 3.834, 15.035], [7.74, 1.018, 5.954], [6.879, 6.454, 7.097], [4.402, 2.863, 6.113], [0.426, 1.409, 6.942], [0.387, 3.954, 11.343], [3.821, 6.833, 6.386], [3.861, 0.31, 5.343], [3.476, 8.139, 12.337], [10.45, 1.724, 12.724], [8.003, 7.577, 6.769], [0.567, 2.962, 7.333], [3.082, 6.84, 7.864], [1.451, 3.622, 10.182], [7.867, 2.301, 6.94], [8.279, 9.181, 8.966], [9.19, 0.723, 5.2], [6.716, 6.516, 8.717], [3.444, 5.372, 5.759], [4.472, 10.071, 8.392], [1.948, 3.514, 6.758], [6.421, 0.75, 14.828], [4.438, 0.151, 9.9], [2.856, 9.693, 5.989], [7.657, 7.923, 17.292], [6.27, 2.339, 10.054], [3.301, 5.72, 9.014], [5.876, 8.084, 10.983], [7.402, 1.47, 15.87], [8.104, 3.951, 8.96], [0.556, 2.949, 8.951], [3.469, 4.04, 6.709], [0.283, 9.636, 12.944], [7.447, 10.14, 6.736], [8.845, 8.4, 11.448], [5.136, 7.901, 12.463], [8.293, 0.144, 13.245], [2.187, 7.138, 12.788], [9.62, 4.028, 13.574], [3.98, 4.497, 8.214], [5.157, 0.792, 7.567], [2.651, 5.662, 13.167], [6.917, 10.435, 10.822], [5.686, 0.978, 10.734], [7.414, 4.981, 6.672], [8.332, 9.622, 10.529], [10.083, 4.36, 16.123], [7.707, 6.609, 18.785], [9.356, 5.512, 18.536], [7.161, 1.415, 18.717], [9.94, 10.349, 18.53], [10.36, 10.417, 15.734], [5.301, 6.334, 12.843], [7.766, 8.848, 15.09], [8.892, 2.14, 15.373], [5.808, 2.768, 19.244], [9.304, 2.686, 19.131], [2.312, 9.577, 22.812], [5.615, 7.784, 19.168], [2.31, 2.893, 21.286], [4.062, 2.006, 18.346], [5.809, 8.142, 21.292], [9.264, 9.226, 17.077], [4.06, 6.739, 20.806], [5.521, 0.288, 18.601], [9.312, 9.573, 22.817], [7.56, 9.261, 20.999], [2.309, 1.517, 22.759], [9.326, 7.982, 19.164], [2.797, 0.068, 14.033], [4.062, 0.228, 22.384], [1.468, 9.431, 14.987], [0.029, 3.926, 18.044], [2.31, 6.767, 22.762], [0.56, 9.26, 20.996], [0.563, 6.74, 20.805], [6.276, 5.377, 18.156], [0.56, 4.011, 20.994], [5.81, 2.894, 21.286], [7.561, 0.226, 22.385], [2.308, 4.326, 22.813], [7.559, 6.741, 20.806], [3.797, 6.979, 17.409], [4.059, 1.49, 20.802], [7.561, 5.477, 22.385], [0.563, 1.489, 20.801], [9.311, 2.893, 21.286], [2.178, 2.72, 19.14], [5.812, 4.322, 22.815], [7.938, 0.421, 17.014], [4.06, 5.477, 22.387], [7.562, 1.489, 20.802], [4.455, 10.483, 15.182], [0.561, 5.476, 22.384], [9.311, 6.764, 22.759], [1.0, 0.977, 18.81], [4.061, 4.011, 20.998], [2.996, 9.4, 16.309], [9.311, 8.143, 21.29], [2.315, 8.096, 19.178], [4.064, 9.263, 20.995], [9.31, 1.513, 22.755], [1.487, 5.338, 18.152], [2.312, 8.143, 21.289], [4.07, 9.004, 18.109], [0.561, 0.228, 22.382], [0.975, 7.407, 11.785], [4.391, 5.815, 18.77], [0.564, 2.066, 17.11], [5.81, 9.571, 22.82], [4.135, 1.432, 16.441], [9.311, 4.324, 22.813], [2.815, 0.207, 18.593], [5.806, 4.634, 16.13], [4.367, 4.596, 14.864], [0.646, 7.078, 18.636], [5.812, 1.511, 22.754], [7.561, 4.011, 20.996], [5.808, 6.762, 22.761], [4.098, 5.075, 13.349], [5.618, 5.116, 11.86], [5.439, 9.06, 16.412], [7.185, 9.841, 13.949], [0.366, 8.001, 16.849], [10.183, 1.4, 16.052], [10.27, 8.295, 12.019], [5.664, 9.083, 13.495], [4.714, 1.44, 11.948], [2.477, 0.199, 11.619], [4.15, 4.108, 17.657], [6.728, 2.552, 16.884], [2.33, 5.614, 15.698], [3.979, 2.84, 11.624], [6.147, 6.57, 15.676], [4.52, 4.109, 12.178]]}, "structure_after_r2SCAN": {"cell_angstrom": [10.5, 10.5, 28.0], "elements": "Si Si O O O Si O Si Si O O Si O O Si O O O O O O Si O O Si Si Si Si O O O Si O O O O Si O Si O O O O O Si O O O Si O O Si O Si O O Si O O O Si O Si O O O O O Si O Si O Hf O Hf O O O O O O O O O Hf Hf Hf Hf O O O O O O O Hf Hf Hf O O O O O Hf Hf O O O O Hf O Hf O O O Hf O Hf Hf O Hf O O Hf O O O O Hf Hf Hf O Hf O O O O O Hf O Hf O O O Be Be O Be O Be Be O O Sr O O Sr Be O O", "tags": "1101001110111000010010110100001001100010000000110111110001011111001110111111111111212121212221121122212222212222121221221212122121211121211112221111111111111111", "positions_angstrom": [[9.614, 3.42, 12.216], [5.612, 7.437, 9.487], [6.332, 1.3, 5.18], [1.65, 8.06, 14.246], [5.314, 8.679, 8.387], [4.929, 1.329, 6.033], [6.57, 4.921, 10.893], [7.233, 3.624, 10.295], [9.409, 0.576, 12.502], [9.841, 3.925, 6.907], [7.305, 5.0, 15.146], [6.158, 8.57, 15.895], [1.991, 5.124, 9.738], [1.359, 10.039, 5.426], [8.41, 9.022, 7.374], [3.289, 8.158, 5.606], [5.456, 6.79, 6.403], [8.278, 3.054, 11.416], [3.045, 9.826, 7.619], [9.927, 9.384, 6.945], [4.353, 6.471, 9.951], [8.284, 3.799, 7.368], [2.46, 2.689, 10.853], [9.363, 0.412, 10.85], [10.483, 0.13, 6.071], [8.736, 4.355, 14.958], [7.74, 1.018, 5.954], [6.879, 6.454, 7.097], [4.402, 2.863, 6.113], [0.426, 1.409, 6.942], [0.237, 4.087, 11.297], [3.821, 6.833, 6.386], [3.861, 0.31, 5.343], [3.489, 8.368, 12.252], [10.163, 1.994, 12.821], [8.003, 7.577, 6.769], [0.567, 2.962, 7.333], [3.082, 6.84, 7.864], [1.35, 3.682, 10.197], [7.867, 2.301, 6.94], [8.279, 9.181, 8.966], [9.19, 0.723, 5.2], [6.716, 6.516, 8.717], [3.444, 5.372, 5.759], [4.472, 10.071, 8.392], [1.948, 3.514, 6.758], [5.894, 1.431, 14.733], [4.351, 0.193, 9.876], [2.856, 9.693, 5.989], [7.09, 8.443, 17.283], [6.149, 2.418, 9.984], [3.286, 5.719, 9.01], [5.908, 8.098, 10.92], [6.958, 2.039, 15.739], [8.104, 3.951, 8.96], [0.556, 2.949, 8.951], [3.469, 4.04, 6.709], [-0.0, 9.914, 12.982], [7.447, 10.14, 6.736], [8.731, 8.575, 11.489], [5.126, 7.993, 12.371], [8.0, 0.419, 13.189], [2.138, 7.504, 12.746], [9.345, 4.419, 13.473], [3.98, 4.497, 8.214], [5.157, 0.792, 7.567], [2.47, 5.983, 13.09], [6.8, 10.518, 10.715], [5.574, 1.068, 10.689], [7.414, 4.981, 6.672], [8.231, 9.737, 10.492], [9.878, 4.816, 16.014], [7.303, 7.042, 18.674], [8.954, 6.006, 18.362], [6.634, 1.978, 18.572], [9.398, 10.836, 18.405], [9.94, 10.873, 15.614], [5.156, 6.421, 12.764], [7.43, 9.301, 15.14], [8.468, 2.668, 15.266], [5.281, 3.334, 19.114], [8.814, 3.248, 19.015], [1.751, 10.142, 22.683], [4.98, 8.404, 19.066], [1.749, 3.457, 21.158], [3.496, 2.63, 18.258], [5.249, 8.706, 21.163], [8.754, 9.712, 16.914], [3.5, 7.303, 20.677], [4.979, 0.882, 18.418], [8.751, 10.138, 22.688], [6.999, 9.825, 20.871], [1.749, 2.081, 22.63], [8.819, 8.478, 19.05], [2.462, 0.458, 13.916], [3.502, 0.792, 22.255], [1.099, 9.836, 14.91], [-0.298, 4.393, 17.989], [1.75, 7.332, 22.633], [-0.0, 9.825, 20.868], [0.002, 7.304, 20.676], [5.75, 5.973, 18.076], [-0.001, 4.575, 20.865], [5.25, 3.458, 21.158], [7.001, 0.791, 22.256], [1.747, 4.89, 22.684], [6.998, 7.305, 20.677], [3.259, 7.579, 17.235], [3.498, 2.054, 20.674], [7.0, 6.041, 22.256], [0.002, 2.053, 20.672], [8.75, 3.457, 21.157], [1.538, 3.314, 18.997], [5.251, 4.886, 22.687], [7.455, 0.975, 16.885], [3.499, 6.041, 22.258], [7.001, 2.053, 20.673], [4.001, 11.182, 15.184], [0.0, 6.041, 22.255], [8.75, 7.328, 22.63], [0.437, 1.451, 18.716], [3.5, 4.576, 20.87], [2.523, 10.067, 16.291], [8.75, 8.707, 21.162], [1.777, 8.667, 19.06], [3.503, 9.828, 20.866], [8.75, 2.077, 22.626], [1.104, 5.895, 18.121], [1.751, 8.708, 21.16], [3.548, 9.6, 18.034], [0.001, 0.792, 22.254], [0.982, 7.905, 11.708], [3.809, 6.441, 18.623], [0.061, 2.513, 17.025], [5.249, 10.135, 22.692], [3.535, 2.134, 16.36], [8.75, 4.888, 22.685], [2.291, 0.795, 18.552], [5.506, 5.151, 16.066], [4.11, 4.886, 14.805], [0.153, 7.595, 18.484], [5.251, 2.076, 22.625], [7.0, 4.576, 20.868], [5.247, 7.327, 22.633], [3.896, 5.303, 13.269], [5.42, 5.189, 11.782], [4.968, 9.643, 16.248], [7.024, 9.882, 13.717], [-0.129, 8.483, 16.692], [9.73, 1.848, 15.927], [10.162, 8.596, 12.02], [5.734, 9.149, 13.317], [4.608, 1.531, 11.906], [2.355, 0.217, 11.488], [3.613, 4.696, 17.575], [6.32, 3.151, 16.769], [2.027, 5.924, 15.592], [3.825, 2.907, 11.65], [5.64, 7.11, 15.582], [4.296, 4.224, 12.171]]}, "run_times": ["melt and quench of 2 cells with the learned potential PET-MAD, 64 runs (160 atoms): 2,404 to 5,234 s each on 4 vCPUs (AMD EPYC, Intel Xeon).", "r²SCAN relaxation, 128 runs (160 atoms): 104 to 851 s each on 16 vCPUs (AMD EPYC, Intel Xeon).", "HSE06 single point, 4 runs (160 atoms): 372 to 573 s each on 16 vCPUs (AMD EPYC, Intel Xeon)."]}